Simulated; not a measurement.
{"formula": "Mn3Ta2O8", "space_group": "I4_1/a", "property": "relaxed structure and ground state", "method": {"name": "RPBE", "program": "dft", "in_general": "The crystal is relaxed with density functional theory in a plane-wave PAW code, using RPBE, a GGA functional, with spin. DFT starts from a learned potential's guess (PET-MAD or PET-OMat) where that lies near the starting structure, and from the starting structure too where the guess goes far. A few collinear magnetic orders are tried wherever a moment survives, and the relaxation keeps the starting symmetry unless such an order lowers it. All this is at 0 K, for perfectly ordered crystals, without zero-point energy, spin–orbit coupling, a Hubbard U or long-range dispersion forces."}, "values": {"volume_Å3_per_atom": 12.83, "density_g_per_cm3": 6.52, "formation_energy_eV_per_atom": -2.075, "band_gap_eV": 1.68, "least_direct_gap_eV": 1.76, "magnetic_order": "antiferromagnetic", "net_spin_moment_μB_per_formula_unit": 0.0, "largest_atomic_spin_moment_μB": 4.14}, "structure": {"origin_choice": 2, "cell": {"a": 11.602, "c": 9.909}, "sites": [["Mn", "4a", 0, 0.25, 0.125], ["Mn", "4b", 0, 0.25, 0.625], ["Mn", "16f", 0.1083, 0.0724, 0.3799], ["Ta", "16f", 0.0796, 0.055, 0.8669], ["O", "16f", 0.0365, 0.3951, 0.0174], ["O", "16f", 0.049, 0.3669, 0.4637], ["O", "16f", 0.0628, 0.455, 0.7566], ["O", "16f", 0.172, 0.4572, 0.2469]], "relaxed_in": "RPBE", "starting_structure": "a measured one from the Crystallography Open Database", "before_relaxation": {"space_group": "I4_1/a", "origin_choice": 2, "cell": {"a": 11.213, "c": 9.772}, "sites": [["Mn", "4a", 0, 0.25, 0.125], ["Mn", "4b", 0, 0.25, 0.625], ["Mn", "16f", 0.1206, 0.0479, 0.4031], ["Ta", "16f", 0.0776, 0.0562, 0.8703], ["O", "16f", 0.0371, 0.3971, 0.0187], ["O", "16f", 0.0491, 0.379, 0.4598], ["O", "16f", 0.0589, 0.4478, 0.7507], ["O", "16f", 0.1828, 0.4632, 0.2421]]}}, "measured": ["Measured at 100 K: a = 11.213 Å and c = 9.772 Å (Rickert et al., Inorganic Chemistry, 2015; COD 4343261). The relaxed volume is 8.6% larger. In the measured cell, the relaxed fractional coordinates put the farthest atom 0.38 Å from its measured place. One Mn atom's 5 nearest O in the measured crystal lie at a mean of 2.23 Å, and in the relaxed one the same atoms lie at a mean of 2.43 Å. Either the calculation or the measurement may be at fault, since published coordinates are often much less sure than the cell."], "notes_on_the_results": {"notes": ["Relaxed Mn₃Ta₂O₈: space group I4_1/a, 52 atoms in the primitive cell, 12.83 Å³ per atom, 6.52 g/cm³", "Neighbours: Mn1 has 4 O at 2.04 Å [MnO₄ tetrahedron, angles 106 to 117°]. Mn2 has 8 O (4 at 2.17 and 4 at 2.81 Å). Mn3 has 6 O (4 at 1.99 to 2.24 and 2 at 2.86 to 2.93 Å) [1 more O at 3.02 Å]. Ta has 6 O at 1.92 to 2.24 Å [TaO₆ octahedron, uneven bonds, angles 74 to 101°]. O1 has 2 Mn at 2.04 and 2.24 Å and 2 Ta at 2.09 and 2.24 Å. O2 has 1 Ta at 1.92 Å and 2 Mn at 2.13 and 2.17 Å. O3 has 1 Ta at 1.98 Å and 3 Mn (1 at 1.99, 1 at 2.07 and 1 at 2.81 Å). O4 has 2 Ta at 1.93 and 2.02 Å (154° apart) and 1 Mn at 2.86 Å. The shortest Mn–Ta distance is 3.15 Å, Mn–Mn 3.42 Å and Ta–Ta 3.46 Å.", "Formation energy: −2.075 eV per atom, from α-Mn (space group I-43m, taken as ferrimagnetic, unlike the real metal), bcc Ta (space group Im-3m) and O₂ molecules.", "Magnetism: antiferromagnetic, with no net moment. Spins are opposed in all of the Mn2–Mn3 pairs at 3.42 Å and in all of the Mn1–Mn3 pairs at 3.49 Å. The spins form alternating (001) layers, 2.5 Å apart. The moments within atomic spheres, whose radii are about 0.4 of each atom's shortest bond and so grow with it, are Mn1 ±3.86, Mn2 ±4.14, Mn3 ±3.87 μB.", "This is the lowest state found from 47 collinear starts. On the structure relaxed from parallel spins, rougher runs with fewer k-points give the states these energies in meV per Mn, by the share of pairs that are opposed: this order (all of Mn2–Mn3 at 3.44 Å and all of Mn1–Mn3 at 3.57 Å), −63; none of Mn2–Mn3 at 3.44 Å and all of Mn1–Mn3 at 3.57 Å, −58; half of Mn2–Mn3 at 3.44 Å, half of Mn1–Mn3 at 3.57 Å and all of Mn1–Mn2 at 4.97 Å, −55; parallel, 0. With each relaxed and with the full k-points, this state lies 68 meV per Mn below parallel spins. The list leaves out further states, from −54 up.", "Band gap (RPBE): 1.68 eV, indirect, from the zone-boundary point k = (0.5, 0, 0.5) to Γ. The least direct gap is 1.76 eV, at Γ. Here k is in the reciprocal axes of the conventional cell."]}, "run_times": {"this_calculation": ["The learned potential PET-OMat, first guess at the structure, which DFT may not use (52 atoms): 11 s on 4 vCPUs (Intel Xeon).", "RPBE single point, 22 runs (spin-polarised): from 9 s (52 atoms, 2×2×2 k-mesh, light settings) to 1.7 min (52 atoms, 4×4×4 k-mesh) on 16 vCPUs, summing to 9.2 min.", "RPBE single point, 28 runs (52 atoms, 2×2×2 k-mesh, spin-polarised, light settings): 13 to 39 s each on 4 vCPUs (AMD EPYC), summing to 11 min.", "RPBE relaxation, 2 runs (52 atoms, 3×3×3 k-mesh, spin-polarised): 45 s (10 steps) and 51 s (7 steps) on 16 vCPUs.", "RPBE single point with band energies, 2 runs (52 atoms, 4×4×4 k-mesh, spin-polarised): 1.8 min (bands at 26 k-points) and 1.9 min (bands at 27 k-points) on 16 vCPUs (Intel Xeon).", "Together these used 4.6 vCPU-hours."]}}